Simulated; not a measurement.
{"fragment": "HCO", "formula": "CHO", "covered_by": "(EtCp)*, 3 in the cell, or 1.9 a nm²", "abbreviations": {"EtCp": "ethylcyclopentadienyl, C7H9"}, "face": "Ru(0001)", "about": "Part of a network of reactions for the thermal atomic layer deposition of Ru on itself. The slab was cut from the crystal at rev-vdW-DF2's lattice (a = 2.711, c = 4.276 Å), and is 6.4 Å thick, with its lowest 50% of atoms held. In rev-vdW-DF2's tests of this slab with Cl, CO and an adatom, a finer k-mesh than the energies' moved an energy of adsorption by up to 0.01 eV (0.5%), a wider cell (where the site was the same) by 0.01 eV (0.6%), and more held layers by 0.07 eV (3.3%), where the percentages are of those energies' mean size.", "method": "Plane-wave PAW DFT in our DFT code. rev-vdW-DF2 made the structures and vibrations, from starts that learned potentials proposed, and r²SCAN+rVV10, optB88-vdW and RPBE are single points on those structures. optB88-vdW is close kin to rev-vdW-DF2, so their agreement shows little. RPBE has no dispersion, so it binds large fragments too weakly, to the slab and to each other. A star marks what is adsorbed. Energies are electronic, with no zero-point energy unless they say so. PET-MAD ran with D3 dispersion. The slab is Ru100, with its lowest 50 atoms held, in a cell of 1.59 nm² by 25 Å, with a dipole correction. Its k-mesh is 2×2 shifted for structures and 3×3 shifted for energies, which are extrapolated from a Gaussian smearing of 0.2 eV. Each energy had a search for lower electronic states. rev-vdW-DF2's also tested for a magnet, and the other methods have spin only where it found one. In a bond or a structure the slab's atoms are marked (s) and the layer's (l), and z is from the slab's highest atom under the layer alone. Atoms count as bonded within 1.22 times the sum of their covalent radii plus 0.1 Å, and hollows of different stacking aren't told apart. Wavenumbers are with the slab held still, so by the reduced mass the stretch of a bond to one of its atoms is too low, by up to about half where that atom is much the lighter. The layer is held still too, so the stretch of a heavy atom's bond to one of its light atoms can be several times too low. The layer's copies are spectators, and whatever the equation names is added to them. Every structure has that same count, which stay whole on the slab but are arranged anew, and its energy is taken against the layer alone, as its own search arranged it, which needn't be the lowest way. What is added can squeeze the spectators into the rest of a small cell, which can cost more than on a wide face at this coverage. Only a metal atom that is added, bare or in a complex, may bond to spectators, and not if one of its ligands is their like. Any other bond to one counts as another species, and so as another step. Whether such a layer would form, or last at a process's temperature, isn't tested here.", "the_layer_alone_in_rev-vdW-DF2": {"copies_by_their_bonds": {"C to 1 Ru (×4); C to 2 Ru": 2, "C to 1 Ru (×5)": 1}}, "known_errors": ["Against 9 binding energies of H, O and small molecules on Ru, Rh and Ir, derived from measurements, the mean absolute error was 0.33 eV (29% of the mean size) in rev-vdW-DF2, 0.49 (43%) in r²SCAN+rVV10, 0.33 (29%) in optB88-vdW and 0.29 (25%) in RPBE. In rev-vdW-DF2, all of them were too strong. RPBE's error is mostly that of NH₃ and two alkanes, which it binds too weakly or not at all. In rev-vdW-DF2, 7 differences between them of over 0.2 eV (0.61 on average) were 25% off, and 100% had the right sign. So rev-vdW-DF2 missed our pass mark (0.2 eV and 25%, with differences under 50% off and 85% right in sign). Trends between faces are barely tested. No measured case had a halogen, a precursor or a large ligand, or was on Mo or a compound.", "That check is of clean faces. Among spectators only two values were checked, water's binding among O on Ru and CO's barrier to burning among O on Rh (with 0.44 of a layer, against the measured 0.5), and the mean absolute error was 0.18 eV (20% of the mean size) in rev-vdW-DF2, 0.33 (37%) in r²SCAN+rVV10, 0.18 (21%) in optB88-vdW and 0.27 (30%) in RPBE. These are too few for a pass.", "A lower arrangement may exist. A fragment that is no step's reactant has seldom had such a start.", "Of 161 random states and tops on covered faces, a search twice as long from another seed found one lower by over 0.1 eV for 29 (18%), by 1.12 eV at most, and only a higher one for 25. It found one for 1 of the 2 that had none.", "In 14 random cases with no spin in the narrower cells, VASP's r²SCAN+rVV10 gave the saddles' heights over their two ends within 0.008 eV of this program's on average (1.0% of their mean size), and 0.04 eV at worst."], "search": "The learned potential PET-MAD relaxed 73 starts, and then 32 changes to the lowest. Some were set aside, as it broke up (8 starts); it bonded to a spectator (1 start). Another learned potential relaxed the lowest again. DFT relaxed 4 of the proposed structures.", "reaction": "CH4(g) + H2O(g) → HCO* + 2.5 H2(g)", "its_energy_eV": {"covered": {"rev-vdW-DF2": 1.26, "r²SCAN+rVV10": 1.36, "optB88-vdW": 1.17, "RPBE": 2.35, "range": "1.18 eV, 77% of their mean size (0.19 eV without RPBE)", "signs": "agree"}, "clean": {"rev-vdW-DF2": 1.14, "r²SCAN+rVV10": 1.23, "optB88-vdW": 1.13, "RPBE": 1.88}}, "rise_from_the_clean_face_eV": {"rev-vdW-DF2": 0.12, "r²SCAN+rVV10": 0.13, "optB88-vdW": 0.04, "RPBE": 0.47, "range": "0.43 eV, 226% of their mean size (0.09 eV without RPBE)", "signs": "agree"}, "in_rev-vdW-DF2": {"bonded": "C to 1 Ru; O to 1 Ru", "bonded_on_the_clean_face": "C to 2 Ru; O to 2 Ru", "bonds_to_the_slab_Å": {"C1–Ru(s)": [1.97], "O3–Ru(s)": [2.16]}, "own_bonds_Å": {"C1–H2": 1.12, "C1–O3": 1.28}, "bader_charge_e": -0.52, "bader_charges_e": {"C1": 0.54, "H2": 0.03, "O3": -1.08}, "work_function_eV": {"the_layer_alone": 3.76, "with_it": 3.74}, "wavenumbers_cm-1": "93 188 218 353 530 739 1212 1303 2765", "to_the_nearest_spectators_Å": ["O3–H(l) 2.43", "C1–H(l) 2.70", "O3–H(l) 3.36"], "structure_Å": "C1 0.00 0.00 1.78; H2 -0.22 0.57 2.72; O3 0.55 -1.14 1.97; Ru(s) -0.50 0.67 0.00; Ru(s) 0.79 -1.67 -0.11; H(l) 2.00 -3.02 2.47; H(l) -2.52 -0.83 2.29; H(l) -0.56 -4.31 2.16"}, "notes": ["Some of the clean face's values are from a cell of another width."], "doubts": ["Some of these results are doubtful; see the notes after them."], "notes_on_the_results": {"doubts": ["In rev-vdW-DF2 2 of 4 starts of HCO* didn't stay as they were. The lowest of those became CO* + H*, 1.17 eV below the given state, which may be short-lived.", "In rev-vdW-DF2 2 of 5 starts of HCO* on the clean face didn't stay as they were. The lowest of those became CO* + H*, 1.00 eV below the given state, which may be short-lived."]}, "run_times": ["a search for a fragment's layers with the learned potential PET-MAD (244 atoms): 4,527 s on 16 vCPUs (AMD EPYC).", "anneals by molecular dynamics, and relaxations with a learned potential, and not DFT (148 atoms): 138 s on one shared H100.", "relaxations with a learned potential, and not DFT, 2 runs (148 to 151 atoms): 2 to 3 s each on one shared H100.", "rev-vdW-DF2 relaxation of a slab in our DFT code, 8 runs (148 to 151 atoms): 358 to 1,028 s each on 16 vCPUs (AMD EPYC, Intel Xeon).", "rev-vdW-DF2 single point on a slab in our DFT code, with a search for lower electronic states, 4 runs (148 to 151 atoms): 71 to 1,808 s each on 16 vCPUs (AMD EPYC, Intel Xeon).", "a search for a fragment's poses with the learned potential PET-MAD (103 atoms): 257 s on 16 vCPUs (AMD EPYC).", "a search for a fragment's poses among spectators with the learned potential PET-MAD (151 atoms): 555 s on 16 vCPUs (AMD EPYC).", "r²SCAN+rVV10 single point on a slab in our DFT code, with a search for lower electronic states, 2 runs (148 to 151 atoms): 371 to 547 s each on 16 vCPUs (AMD EPYC).", "optB88-vdW single point on a slab in our DFT code, with a search for lower electronic states, 2 runs (148 to 151 atoms): 148 to 160 s each on 16 vCPUs (AMD EPYC).", "RPBE single point on a slab in our DFT code, with a search for lower electronic states, 2 runs (148 to 151 atoms): 97 to 100 s each on 16 vCPUs (AMD EPYC).", "rev-vdW-DF2 force constants of an adsorbate by finite differences in our DFT code (151 atoms): 654 s on 16 vCPUs (AMD EPYC)."]}